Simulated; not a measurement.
{"formula": "Y6NSe3S2", "space_group": "C2/m", "property": "optical response and colour of a metal", "method": {"name": "r²SCAN", "program": "dft", "known_error": "In our tests on 21 metals, its reflectance near 633 nm missed the measured one by 4 percentage points in the median, but by 19 to 28 in copper, TiN and AuAl₂, and in an earlier test by 38 in VN."}, "notes": ["The spectrum is that of independent particles, without local fields or spin–orbit coupling. The free electrons' damping isn't calculated, but taken as 0.1 eV. The transitions between bands are smeared by 0.1 eV, and their lifetimes, which would smooth peaks and dips, are left out.", "A reflectance is a flat surface's at normal incidence, and the colour is that of its mirror reflection in daylight. They and ε are means over polarisations. The film is free-standing and has that mean ε, and the sunlight is AM1.5G. The sphere is far smaller than the wavelength, and a value for a range is a mean over photon energy. The dip is the lowest clear local minimum from 390 to 750 nm, and its place is only rough.", "The lowest plasmon is taken as the first energy at which ε₁ rises through zero with an ε₂ under 2, or under 5 if that zero is sharp. The strongest peak of energy loss can lie far higher. Over 8 eV ε₁ often grazes zero, so the plasmon can be many eV wide, and another zero could have counted. Its energy hasn't been tested against measurement."], "values": {"unscreened_plasma_energy_of_free_electrons_eV": 3.25, "least_unscreened_plasma_energy_over_polarisations_eV": 2.34, "polarisation_of_plasmon_and_onset": "in the direction in which the crystal conducts best", "lowest_plasmon_eV": 16.82, "interband_onset_eV": null, "reflectance_percent": {"450 nm": 19, "550 nm": 45, "633 nm": 60, "650 nm": 62}, "permittivity_at_633_nm": {"ε1": -4.3, "ε2": 7.7}, "dip_in_reflectance": {"wavelength_nm": 410, "reflectance_percent": 14}, "interband_ε2": {"0.5 eV": 28, "0.75 eV": 54, "1 eV": 20, "1.25 eV": 11, "1.5 eV": 12, "2 eV": 6.9, "3 eV": 2.7, "5 eV": 6.4}, "plasmonic_quality_−ε1/ε2_at_633_nm": 0.56, "colour_CIELAB": {"L*": 73, "a*": 4, "b*": 35, "C*": 35}, "sunlight_absorbed_by_an_opaque_piece_percent": 47, "daylight_through_a_10_nm_film_percent": 58, "width_of_hyperbolic_range_eV": 0.53, "absorption_of_a_small_sphere_in_water_um2_per_um3": {"400 to 700 nm": 35, "700 to 1350 nm": 6.4}, "mean_interband_ε2_from_800_to_2500_nm": 27}, "structure": {"cell": {"a": 6.743, "b": 11.66, "c": 6.916, "beta": 108.93}, "sites": [["Y", "4i", 0.2369, 0, 0.7867], ["Y", "8j", 0.2243, 0.1544, 0.2105], ["N", "2a", 0, 0, 0], ["Se", "2d", 0, 0.5, 0.5], ["Se", "4h", 0, 0.1714, 0.5], ["S", "4g", 0, 0.3339, 0]], "relaxed_in": "r²SCAN", "starting_structure": "a calculated one from the Alexandria database"}, "ground_state": {"method": "r²SCAN", "program": "dft", "energy_above_hull_meV_per_atom": 29, "magnetic_order": "none"}, "notes_on_the_results": {"notes": ["The free electrons' plasma energy is 3.25 eV (3.7 along a, 3.6 along b and 2.3 perpendicular to the ab plane). The plasmon is given for light polarised in the direction in which the crystal conducts best. That polarisation's ε₁ first rises through zero at 0.45 eV, but with an ε₂ of 40 that is too damped to count as a plasmon. The lowest zero that is sharp, or has little loss, is the plasmon at 16.82 eV.", "Up to 8 eV, the mean ε₂ of the transitions between bands has local peaks of 57 at 0.7 eV and 7.9 at 6.2 eV. For light polarised in the direction in which the crystal conducts best, the ε₂ of the transitions between bands is already over 1 at 0.3 eV, the lowest energy that is looked at, so no onset is given. A clear window, in which it stays under 1 just above the plasmon, is looked for only where the plasmon lies under 5 eV.", "At 633 nm, by axis, ε is −5.1 + 4.3i along b, −4.9 + 3.7i along a and −2.9 + 15i perpendicular to the ab plane. Depending on the polarisation, the reflectance runs from 53 to 64%, a contrast of 11 points.", "Between 0.5 and 5 eV, a small sphere of it in water absorbs with its most prominent peak at 2.19 eV, where its cross-section for each volume is 55 μm² per μm³ and ε is −2.5 + 2.9i for the polarisation that absorbs most. The sphere's plasmon needs ε₁ near −3.5 and a small ε₂.", "From 0.93 eV to 1.46 eV the crystal is hyperbolic: ε₁ is negative for one polarisation and positive for another, and in both larger in size than ε₂. The loss matters least at 1.29 eV, where ε is −19 + 11i at 3° from a and 20 + 12i nearly perpendicular to the ab plane. Its lower end is set by the negative ε₁, and just beyond it ε is −42 + 42i along b. Its upper end is set by the positive ε₁, and just beyond it ε is 20 + 20i perpendicular to the ab plane."]}, "run_times": {"this_property": ["r²SCAN single point with independent-particle optics (12 atoms, 252 k-points, 126-point k-mesh for the optics, 170 bands, k·p interpolation between the k-points): 53 s on 16 vCPUs (AMD EPYC)."]}}